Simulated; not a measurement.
{"formula": "Cs2RbYCl6", "space_group": "Pmmn", "property": "effective masses", "method": {"name": "r²SCAN+rVV10 without spin–orbit coupling or phonons, as the bare bands' conductivity masses, averaged over each edge's carriers at 300 K", "program": "The DFT code and BoltzTraP2 26.3.1", "known_error": "We have no test on bands as narrow as its holes', whose masses depend strongly on the functional, and whose real carriers often hop as small polarons, while in our tests the electrons' masses of 12 semiconductors were 8% off HSE06's."}, "notes": ["A carrier's mass is the harmonic mean over directions.", "The distance to the next band is the least at one k-point, among the states within 0.1 eV of the edge.", "Spin–orbit coupling splits a degenerate valence top, and can make the holes' density-of-states mass lighter.", "The remaining notes are on the crystal's structure and ground state.", "The gap of a halide in r²SCAN+rVV10 is typically 25 to 35% too narrow, by our tests."], "values": {"electron_mass_mₑ": 0.75, "electron_masses_by_direction_mₑ": {"along c": 0.59, "along a": 0.8, "along b": 0.95}, "electron_density_of_states_mass_mₑ": 0.68, "effective_density_of_conduction_states_at_300_K_per_cm3": 1.4e+19, "conduction_bottom_at": "Γ", "distance_to_the_next_conduction_band_eV": 0.03, "hole_mass_mₑ": 4.1, "hole_masses_by_direction_mₑ": {"along a": 1.7, "along b": 15, "along c": 15}, "hole_density_of_states_mass_mₑ": 9.3, "effective_density_of_valence_states_at_300_K_per_cm3": 7.2e+20, "valence_top_at": "Γ", "distance_to_the_next_valence_band_eV": 0.0}, "structure": {"origin_choice": 2, "cell": {"a": 7.61, "b": 11.26, "c": 8.645}, "sites": [["Cs", "4e", 0.25, 0.0256, 0.1953], ["Rb", "2a", 0.25, 0.25, 0.7015], ["Y", "2b", 0.25, 0.75, 0.7913], ["Cl", "4e", 0.25, 0.5171, 0.7959], ["Cl", "4f", 0.0031, 0.25, 0.4123], ["Cl", "4f", 0.5121, 0.25, 0.986]], "relaxed_in": "r²SCAN+rVV10", "starting_structure": "a calculated one from the Alexandria database"}, "ground_state": {"method": "r²SCAN+rVV10", "program": "dft", "energy_above_hull_meV_per_atom": 32, "magnetic_order": "none"}, "notes_on_the_results": {"notes": ["Two bands meet at the valence top, to within 5 meV."]}, "run_times": {"this_property": ["r²SCAN+rVV10 single point with band energies, 5 runs (20 atoms, 18 k-points): from 19 s (bands at 20 k-points) to 69 s (bands at 320 k-points) on 16 vCPUs (Intel Xeon), summing to 3.5 min.", "r²SCAN+rVV10 single point with band energies (20 atoms, 18 k-points, bands at 1 k-point): 21 s on 4 vCPUs (Intel Xeon).", "BoltzTraP2, band interpolation and Boltzmann transport (20 atoms, 20 bands, 367 irreducible k-points): 4 s on 4 vCPUs (AMD EPYC).", "Together these used 58 vCPU-minutes."]}}